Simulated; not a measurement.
{"formula": "Sr4RuO6", "space_group": "R-3c", "property": "band gap and magnetic moments under pressure", "method": {"name": "r²SCAN, from cells of slightly less and more volume with the shape and atoms relaxed, at 0 K", "program": "dft", "known_error": "In our tests of r²SCAN on nine mostly stiff crystals without moments, the gap's dE/d ln V was on average 1.0 eV from the measured one and its dE/dP 7 meV per GPa, though a soft crystal's error per GPa can be many times that, and those tests say nothing of a magnet's slopes."}, "notes": ["The remaining notes are on the crystal's structure and ground state.", "r²SCAN can choose the wrong magnetic order, or give one to a crystal that really has none."], "caution": "Some of these results are doubtful; see the notes after them.", "structure": {"cell": {"a": 9.791, "c": 11.759}, "sites": [["Sr", "6a", 0, 0, 0.25], ["Sr", "18e", 0.3639, 0, 0.25], ["Ru", "6b", 0, 0, 0], ["O", "36f", 0.0275, 0.1842, 0.4018]], "relaxed_in": "r²SCAN", "starting_structure": "a calculated one from the Alexandria database"}, "values": {"gap_slope_with_pressure_meV_per_GPa": -8.4, "gap_slope_with_log_volume_eV": 0.88, "least_direct_gap_slope_with_log_volume_eV": 0.88, "log_moment_slope_with_log_volume": 0.11, "hydrostatic_bulk_modulus_GPa": 105}, "ground_state": {"method": "r²SCAN", "program": "dft", "energy_above_hull_meV_per_atom": 0, "band_gap_eV": 0.53, "magnetic_order": "antiferromagnetic"}, "notes_on_the_results": {"notes": ["With 2% less and more volume (steps of 0.02 in ln V), and the shape and atoms relaxed, in the same magnetic order, the pressure changes by +2.20 and −2.01 GPa, which is a bulk modulus of 105 GPa. Each 1% of volume changes a by 0.38% and c by 0.25%.", "The r²SCAN gap changes by −18 meV when squeezed and by +17 meV when stretched, so dE/d ln V is 0.88 eV and dE/dP is −8.4 meV per GPa.", "The gap stays direct, so the least direct gap has nearly the same slope.", "The integral of the spin density's size, which is 0.19 μB per atom, changes by −0.21% when squeezed and by +0.22% when stretched, so d ln m/d ln V is 0.11.", "A slope of under 1 eV in the volume is within the method's error, so even its sign is unsure.", "The remaining notes are on the crystal's structure and ground state.", "Without a U, the gap in r²SCAN of a compound with moments on an open d shell can be several times too narrow.", "The ground state leaves out spin–orbit coupling, which is strong on Ru, and can change or remove the moments, and with them the order and any gap."]}, "run_times": {"this_property": ["r²SCAN relaxation in a fixed cell, 5 runs (22 atoms, 128 k-points, spin-polarised): from 45 s (4 steps) to 86 s (2 steps) on 16 vCPUs (AMD EPYC), summing to 5.0 min.", "r²SCAN single point with band energies, 3 runs (22 atoms, 128 k-points, bands at 28 k-points, spin-polarised): 15 to 37 s each on 16 vCPUs, summing to 88 s.", "Together these used 1.7 vCPU-hours."]}}